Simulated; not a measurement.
{"formula": "Ba2CaRh", "space_group": "Immm", "property": "plasma frequency and Fermi velocity", "method": {"name": "r²SCAN+rVV10", "program": "The DFT code and BoltzTraP2 26.3.1", "known_error": "In our tests on 28 metals, its plasma frequencies missed the measured ones by 13% in the median and were mostly too high, most of all in the magnets Fe and FeSn, at 1.7 and 2.6 times the measured."}, "notes": ["BoltzTraP2 interpolated the bands from 598 irreducible k-points. The sums over the Fermi surface are at 300 K, without spin–orbit coupling. The plasma frequency is Drude's, unscreened. All electrons are taken to have one mean free path λ, which isn't calculated. Correlations that make electrons heavier are left out.", "These are the figures of the magnetic order that is given, and can change much with that order."], "caution": "The crystal's structure or ground state is in some doubt; see the notes after the results.", "values": {"plasma_frequency_eV": 2.37, "rms_fermi_velocity_1e5_m_per_s": 3.62, "resistivity_times_mean_free_path_1e-16_ohm_m2": 34.6, "lowest_plasma_frequency_eV": 2.14, "highest_plasma_frequency_eV": 2.53, "resistivity_times_mean_free_path_along_best_axis_1e-16_ohm_m2": 31.6, "resistivity_times_mean_free_path_along_worst_axis_1e-16_ohm_m2": 39.9, "spin_polarisation_of_current_percent": 9}, "structure": {"cell": {"a": 4.491, "b": 5.701, "c": 13.022}, "sites": [["Ba", "4i", 0, 0, 0.347], ["Ca", "2a", 0, 0, 0], ["Rh", "2d", 0.5, 0, 0.5]], "relaxed_in": "r²SCAN+rVV10", "starting_structure": "a calculated one from the Alexandria database"}, "ground_state": {"method": "r²SCAN+rVV10", "program": "dft", "energy_above_hull_meV_per_atom": 24, "magnetic_order": "ferromagnetic", "kind_of_order_is_decided_in_this_method": false}, "notes_on_the_results": {"notes": ["The plasma frequency is 2.53 eV along a, 2.42 along b and 2.14 along c, with a root mean square of 2.37.", "The resistivity times λ is 31.6 × 10⁻¹⁶ Ω m² along a, 33.2 along b and 39.9 along c, with a harmonic mean of 34.6.", "The mean plasma frequency is 1.74 eV for the majority spin and 1.60 eV for the minority spin, which add in squares. In these sums the two spins have 0.38 and 0.30 states per eV and atom, with root-mean-square velocities of 3.55 and 3.70 × 10⁵ m/s. With one relaxation time, the current's spin polarisation is 9%, in favour of the majority spin.", "The remaining notes are on the crystal's structure and ground state.", "The magnetic order is undecided, since no order with opposed spins was tried. DFT often gives a metal weak moments that the real one lacks, so this one's may not be real."]}, "run_times": {"this_property": ["r²SCAN+rVV10 single point with band energies, 5 runs (4 atoms, 1,296 k-points, spin-polarised): from 21 s (bands at 93 k-points) to 53 s (bands at 598 k-points) on 16 vCPUs (AMD EPYC), summing to 3.1 min.", "BoltzTraP2, band interpolation and Boltzmann transport, 3 runs (4 atoms, 6 bands): from 3 s (93 irreducible k-points) to 5 s (598 irreducible k-points) on 4 vCPUs (AMD EPYC), summing to 12 s.", "Together these used 50 vCPU-minutes."]}}